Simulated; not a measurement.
{"formula": "RbAg2HfBr8", "space_group": "P-1", "property": "electric field gradients and quadrupole couplings", "method": {"name": "r²SCAN+rVV10", "program": "dft", "known_error": "In our tests on 74 crystals, 83 quadrupole couplings of various elements lay typically 10% from the measured ones, and within 25% four times in five, though small ones can be far off."}, "notes": ["The gradients are for atoms at rest. Vzz is the tensor's principal value of largest size. A coupling is the size of eQVzz/h, for the isotope's tabulated quadrupole moment Q (Stone, IAEA, INDC(NDS)-0833, 2021). A site's number counts its element's sites in the structure's order.", "Spin–orbit coupling is left out, which can move the gradients at and beside Hf. In our tests it moved some heavy elements' by next to nothing, and Bi's in Bi₂Se₃ by over half."], "caution": "Some of these results are doubtful; see the notes after them.", "structure": {"cell": {"a": 6.662, "b": 6.689, "c": 8.629, "alpha": 78.73, "beta": 82.64, "gamma": 83.19}, "sites": [["Rb", "1a", 0, 0, 0], ["Ag", "2i", 0.4557, 0.5139, 0.2114], ["Hf", "1g", 0, 0.5, 0.5], ["Br", "2i", 0.0763, 0.5631, 0.7764], ["Br", "2i", 0.1745, 0.8236, 0.3585], ["Br", "2i", 0.3472, 0.2718, 0.4824], ["Br", "2i", 0.4855, 0.2139, 0.0421]], "relaxed_in": "r²SCAN+rVV10", "starting_structure": "a calculated one from the Alexandria database"}, "values": {"sites": {"Rb": {"Vzz_1e21_V_per_m2": -2.87, "asymmetry": 0.43, "isotope": "87Rb", "quadrupole_coupling_size_MHz": 9.25, "highest_NQR_line_MHz": 4.77}, "Ag": {"Vzz_1e21_V_per_m2": -5.41, "asymmetry": 0.6}, "Hf": {"Vzz_1e21_V_per_m2": -4.26, "asymmetry": 0.74, "isotope": "177Hf", "quadrupole_coupling_size_MHz": 347, "highest_NQR_line_MHz": 70.0}, "Br1": {"Vzz_1e21_V_per_m2": 13.8, "asymmetry": 0.46, "Vzz_axis": "towards a neighbouring Hf", "isotope": "79Br", "quadrupole_coupling_size_MHz": 103, "highest_NQR_line_MHz": 53.4}, "Br2": {"Vzz_1e21_V_per_m2": -11.9, "asymmetry": 0.81, "Vzz_axis": "at 87° to its shortest bond (to Hf)", "isotope": "79Br", "quadrupole_coupling_size_MHz": 88.8, "highest_NQR_line_MHz": 49.1}, "Br3": {"Vzz_1e21_V_per_m2": -18.6, "asymmetry": 0.28, "Vzz_axis": "at 89° to its shortest bond (to Hf)", "isotope": "79Br", "quadrupole_coupling_size_MHz": 139, "highest_NQR_line_MHz": 70.3}, "Br4": {"Vzz_1e21_V_per_m2": 33.5, "asymmetry": 0.66, "Vzz_axis": "along b", "isotope": "79Br", "quadrupole_coupling_size_MHz": 250, "highest_NQR_line_MHz": 134}}}, "ground_state": {"method": "r²SCAN+rVV10", "program": "dft", "energy_above_hull_meV_per_atom": 50, "magnetic_order": "none"}, "notes_on_the_results": {"notes": ["By Löwdin's projections, Br1's p orbital along the axis of Vzz holds 1.73 electrons, and the two across it 1.87 each on average; Br3's p orbital along the axis of Vzz holds 1.88 electrons, and the two across it 1.74 each on average; Br4's p orbital along the axis of Vzz holds 1.61 electrons, and the two across it 1.90 each on average. These counts move charge from anions to cations, so they compare only between sites with like neighbours, and to about 0.03 electron. In our tests such counts followed large changes of a gradient, but not always those of about 10%.", "At Rb, Ag and Hf, a coarser mesh of k-points may change the gradient by up to a quarter, or by 0.04 × 10²¹ V/m² where it is small.", "Where the asymmetry is near 1, Vzz's sign and axis say little.", "The remaining notes are on the crystal's structure and ground state.", "The crystal's relaxation moved far from the starting structure.", "The ground state's Fermi level lies about 0.3 eV below a gap of about 2.3 eV, with 1 hole between them for every 12 atoms.", "By the formula's charges, there are holes on its Ag or its anions, which r²SCAN+rVV10 may spread too far. So the real crystal may have moments or a gap, as most other salts with such holes do in our calculations."]}, "run_times": {"this_property": ["r²SCAN+rVV10 single point with electric field gradients, 2 runs (12 atoms): 28 s (280 k-points) and 72 s (550 k-points) on 16 vCPUs (Intel Xeon).", "r²SCAN+rVV10 single point (12 atoms, 280 k-points): 48 s on 16 vCPUs (Intel Xeon).", "Together these used 39 vCPU-minutes."]}}